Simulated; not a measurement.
{"formula": "Rb2LiRuBr6", "space_group": "C2/m", "property": "refractive index and optical absorption", "method": {"name": "r²SCAN+rVV10 by independent particles, moved to HSE06's gap, without excitons, local fields, phonons or spin–orbit coupling", "program": "dft", "known_error": "We have no test on magnets, and in our tests on 54 other crystals with direct gaps over 1.2 eV, it missed the refractive index measured below the gap by 3% on average."}, "notes": ["The onsets share the error of HSE06's gap. In our one test on a magnet of a 4d or 5d metal HSE06's gap was about 2 eV wider than the measured one, and in 44 magnetic insulators of 3d metals it missed by 0.7 eV on average.", "The remaining notes are on the crystal's structure and ground state.", "Without a U, the gap in r²SCAN+rVV10 of a compound with moments on an open d shell can be several times too narrow.", "r²SCAN+rVV10 can choose the wrong magnetic order, or give one to a crystal that really has none."], "caution": "Some of these results are doubtful; see the notes after them.", "values": {"refractive_index_at_long_wavelengths": 1.94, "electronic_permittivity": 3.77, "refractive_index_at_589_nm": 2.17, "refractive_index_at_589_nm_by_polarisation": {"nearly perpendicular to the ab plane": 2.03, "at 4° from a": 2.09, "along b": 2.39}, "birefringence_at_long_wavelengths": 0.036, "birefringence_at_589_nm": 0.356, "abbe_number": null, "onset_of_direct_absorption_at_1_per_μm_eV": 2.07, "onset_above_band_gap_eV": 0.12, "onset_of_direct_absorption_at_10_per_μm_eV": 3.49, "direct_absorption_at_589_nm_per_μm": 3.0, "efficiency_of_an_ideal_solar_cell_0.5_μm_thick_by_direct_absorption_percent": 13.0}, "structure": {"cell": {"a": 12.604, "b": 7.296, "c": 6.281, "beta": 92.73}, "sites": [["Rb", "4i", 0.3302, 0, 0.2669], ["Li", "2a", 0, 0, 0], ["Ru", "2c", 0, 0, 0.5], ["Br", "4i", 0.1641, 0, 0.749], ["Br", "8j", 0.0804, 0.2454, 0.2755]], "relaxed_in": "r²SCAN+rVV10", "starting_structure": "a calculated one, made by putting other elements into a structure from the Materials Project or the Crystallography Open Database and relaxing it with the learned potential PET-OMat"}, "ground_state": {"method": "r²SCAN+rVV10", "program": "dft", "energy_above_hull_meV_per_atom": 1, "magnetic_order": "antiferromagnetic", "kind_of_order_is_decided_in_this_method": false}, "notes_on_the_results": {"notes": ["Every transition is moved up by 1.40 eV, which makes the least direct gap 1.96 eV, as in HSE06. That is also its band gap, to within 0.02 eV.", "The transition across r²SCAN+rVV10's least direct gap is forbidden or nearly so: its Kane energy 2|p|²/m is under 0.01 eV. No transition at that point up to 3.0 eV higher has a mean Kane energy of 1 eV.", "Some polarisation reaches 1 per μm at 2.05 eV, and at 2.49 eV all of them do, a spread of 0.44 eV. The first polarisation lies along b and the last at 8° from c, 90° apart. In between, the strongest absorption falls back to 0.01 per μm, at 2.32 eV.", "Up to 9 eV, the mean ε₂, smoothed by 0.1 eV, has 5 peaks, of which the lowest in energy and the most prominent are 0.47 at 2.2 eV, 1.4 at 3.6 eV, 4.1 at 5.2 eV and 3.4 at 6.9 eV.", "Light of 589 nm lies above the direct gap, so the index there is the real part of a complex one, which we haven't tested and which can change fast with the wavelength. The mean index rises by 0.0182 from 656 to 486 nm, for an Abbe number of 64.0, which doesn't count, since the crystal absorbs at or near those wavelengths.", "Sunlight (AM1.5G) offers 15.8 mA/cm² above the band gap of 1.95 eV, of which a film 500 nm thick on a mirror, with no reflection at its front, absorbs 8.6. With only the radiative loss of a perfect absorber with that gap, a film's efficiency would be 13.0%. That is as uncertain as the absorption near the edge.", "The shift exceeds the gap that it corrects, so the strength of the absorption near the edge is uncertain. Where that absorption is strong, the index is uncertain too, even at long wavelengths. In a magnet one shift for all transitions is crude, and those within an ion's own shell, which colour many such crystals, are missing.", "The remaining notes are on the crystal's structure and ground state.", "The crystal's relaxation began in space group P-3m1 with 10 atoms in the primitive cell, and didn't keep that symmetry.", "The magnetic order is undecided, since the lowest states are too close to rank with confidence.", "The ground state leaves out spin–orbit coupling, which is strong on Ru, and can change or remove the moments, and with them the order and any gap."]}, "run_times": {"this_property": ["HSE06 single point with band energies (20 atoms, 18 k-points, bands at 6 k-points, spin-polarised): 80 s on 32 vCPUs (Intel Xeon).", "r²SCAN+rVV10 single point with independent-particle optics (20 atoms, 108 k-points, 191 bands, k·p interpolation between the k-points, spin-polarised): 1.8 min on 16 vCPUs (Intel Xeon).", "r²SCAN+rVV10 single point with independent-particle optics (20 atoms, 108 k-points, 1 k-point for the optics, 42 empty bands, spin-polarised): 51 s on 16 vCPUs (AMD EPYC).", "Together these used 85 vCPU-minutes."]}}